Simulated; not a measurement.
{"formula": "ZnSe2", "space_group": "Pa-3", "property": "surface energy and band edges", "of": {"face": "(2 1 0)", "termination": "half a plane of Zn, with Se at 0.92 Å beneath it as cut"}, "method": {"name": "r²SCAN on a slab, with HSE06 for the band edges that are marked so", "program": "dft", "known_error": "In our tests on ten faces, ionisation energies were on average 0.4 eV off in HSE06 and 0.8 in r²SCAN, and up to 1.1 and 1.7 too low (MgO), and seven faces' affinities 0.3 and 0.4 eV off on average, and up to 0.9 and 1.2; the surface energy is untested."}, "notes": ["The cut leaves half of one plane on each side, and a face that ends in a whole plane can have very different values.", "The cut breaks 11.2 Zn–Se (2.65 Å) and 2.2 Se–Se (2.37 Å) bonds per nm², for the two new faces together.", "The slab is bare and stoichiometric. A learned potential (PET-OMat) chose its cut and starting positions, from which r²SCAN relaxed it, with its middle held. A reconstruction may have been missed.", "The remaining notes are on the crystal's structure and ground state.", "The gap in r²SCAN is typically 20 to 30% too narrow, by our tests."], "caution": "Some of these results are doubtful; see the notes after them.", "structure": {"cell": {"a": 6.307}, "sites": [["Zn", "4a", 0, 0, 0], ["Se", "8c", 0.3917, 0.3917, 0.3917]], "relaxed_in": "r²SCAN", "starting_structure": "a calculated one from the Materials Project", "slab": {"atoms": 72, "thickness_A": 16.9, "surface_cell": {"a": 6.31, "b": 14.1, "gamma": 90.0}}}, "values": {"surface_energy_J_per_m2": 0.28, "ionisation_energy_eV": 5.34, "electron_affinity_eV": 4.2, "ionisation_energy_hse06_eV": 5.66, "electron_affinity_hse06_eV": 4.0, "gap_at_face_eV": 1.14, "tensile_surface_stress_averaged_over_directions_N_per_m": 0.3, "outer_atoms_move_out_from_slab_middle_A": {"Zn": -0.97}}, "ground_state": {"method": "r²SCAN", "program": "dft", "energy_above_hull_meV_per_atom": 135, "magnetic_order": "none"}, "notes_on_the_results": {"notes": ["Relaxing forms new Se–Se bonds of 2.33 Å in place of severed ones.", "It moves Se atoms by up to 2.1 Å, so the values are of a face that has rearranged, and may no longer end as it was cut."]}, "run_times": {"this_property": ["The learned potential PET-OMat, first guess at the structure, which DFT may not use (12 atoms): 8 s on 4 vCPUs (AMD EPYC).", "The learned potential PET-OMat, screening and relaxations of candidate slabs, 3 runs (at most 128 atoms): from 44 s (1 face) to 5.9 min (9 faces) on 16 vCPUs (Intel Xeon), summing to 8.2 min.", "r²SCAN relaxation in a fixed cell, 8 runs (cell with vacuum): from 14 s (24 atoms, 9 k-points, 4 steps) to 2.1 min (48 atoms, 6 k-points, 6 steps) on 16 vCPUs (Intel Xeon), summing to 8.4 min.", "r²SCAN single point, 9 runs: from 4 s (12 atoms, 4×4×4 k-mesh) to 75 s (24 atoms, 16 k-points, cell with vacuum) on 4 vCPUs, summing to 5.5 min.", "r²SCAN single point, 7 runs (cell with vacuum): from 39 s (48 atoms, 8 k-points) to 80 s (72 atoms, 8 k-points) on 16 vCPUs, summing to 7.3 min.", "r²SCAN single point with band energies, 4 runs (cell with vacuum): from 99 s (36 atoms, 16 k-points, bands at 16 k-points) to 3.2 min (72 atoms, 8 k-points, bands at 14 k-points) on 16 vCPUs (Intel Xeon), summing to 10 min.", "r²SCAN single point with band energies, 2 runs (12 atoms, bands at 1 k-point): 8 s (32 k-points) and 9 s (54 k-points) on 4 vCPUs (Intel Xeon).", "HSE06 single point with band energies (12 atoms, 54 k-points, bands at 1 k-point): 32 s on 16 vCPUs (Intel Xeon).", "HSE06 single point, 4 runs (cell with vacuum): from 46 s (36 atoms, 4 k-points) to 2.9 min (48 atoms, 2 k-points) on 16 vCPUs, summing to 6.1 min.", "Together these used 11 vCPU-hours.", "These runs were for 4 cuts of its faces together."]}}